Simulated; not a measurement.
{"material": "CaZr₀.₂₅Ti₀.₇₅O₃/La₀.₅Bi₀.₅GaO₃ on K₀.₅Na₀.₅TaO₃(001)", "family": "junctions of perovskite oxides", "design": {"substrate": "K0.5Na0.5TaO3", "face": "001", "first": "CaZr0.25Ti0.75O3", "second": "La0.5Bi0.5GaO3"}, "junction": "CaZr₀.₂₅Ti₀.₇₅O₃/La₀.₅Bi₀.₅GaO₃ on K₀.₅Na₀.₅TaO₃(001)", "structure": "perovskite", "substrate": "K₀.₅Na₀.₅TaO₃", "face": "(001)", "method": {"program": "dft", "version": "0.2.0 for most permittivities and relaxations of superlattices", "settings": "PAW at 520 eV. Each layer is relaxed in r²SCAN as a strained bulk crystal. Its band edges are those of a dielectric-dependent hybrid, which is PBE0 with its share of exact exchange set once to the inverse of the layer's electronic permittivity in r²SCAN. r²SCAN adds the shifts from a finer k-mesh and from spin–orbit coupling. The potentials at the atoms of an r²SCAN superlattice line up the two layers, whose middles are held while the interfaces relax, and the barriers are the mean of its two interfaces'."}, "check_against_measurements": {"summary": "The barrier for holes was compared with five measured junctions (Schafranek et al., 2011; Treske et al., 2015; Baniecki et al., 2017; Kim et al., 2019; Hoffmann et al., 2026), which are too few for a verdict. Two of the five are photoemission values that their authors think 0.3 and 0.4 eV too small, and two more junctions were left out since laboratories disagree. Its mean error was 0.58 eV in a value, more than the measured values' mean size of 0.34 eV, and 0.43 eV in a change between two junctions, which beats predicting no change (0.73 eV) only through one of the five. Two barriers calculated as 1.1 eV were measured as 0.16 and 0.30 eV, and one calculated as −0.54 eV as 0.15 eV. HSE06, which hadn't been chosen beforehand, did better on the same five, with 0.37 eV in a value and 0.16 eV in a change. The barrier for electrons did worse than predicting no change, with a mean error of 1.2 eV on six junctions, whose values were derived from valence offsets and gaps, or from tunnelling fits that their authors call underestimates (Kim et al., 2017 and 2019; Cho et al., 2021). Alloys and the gaps are unchecked.", "properties": {"barrier for holes": {"bar": "missed, with too few cases, an error in a change of 0.43 eV, against a bar of 0.35 and 0.73 for predicting no change, and an error in a value of 0.58 eV, against a bar of 0.17", "least_change_taken_as_resolved": "0.75 eV"}}, "failed": {"barrier for electrons": "an error in a change of 0.83 eV, against a bar of 0.13 and 0.27 for predicting no change"}}, "warnings": "An alloy is one small ordered cell, the interfaces are undoped, and the atoms don't vibrate. Whether a layer could be grown, or would relax its strain, separate or take another structure, is untested. Each bulk layer keeps a centre of inversion, so a ferroelectric is calculated unpolarised. The superlattice's free planes can polarise. In five junctions with a titanate, barring their moves in the plane changed the r²SCAN line-up by up to 0.05 eV. Relaxed in the DFT code's r²SCAN, eleven alloys' lattice constants lay from 0.1% below to 0.8% above the interpolated ones, so an alloy's strains can be out by that much. Two B cations in equal amounts are in rock-salt order, whose gap may be far from a random alloy's. The layers share an AO plane at one interface and a BO₂ plane at the other, and the barriers are the mean of the two. Those planes leave no charge even where the cations' valences differ, so any electron gas is left out.", "definitions": "The barrier for electrons is the second layer's conduction edge less the first's, and that for holes is the first's valence edge less the second's. Of the four methods, the last is the result, and the only one that the check against measurements speaks of. The substrate only sets the lattice in the plane. Strain is positive under tension, against a lattice that in an alloy is interpolated linearly between calculated ones.", "barriers_from_the_first_layer_into_the_second_eV": {"r²SCAN": {"electrons": 1.813, "holes": -0.634}, "HSE06": {"electrons": 1.568, "holes": -0.758}, "dielectric-dependent hybrid": {"electrons": 1.603, "holes": -0.731}, "that hybrid with spin–orbit coupling": {"electrons": 0.837, "holes": -0.721}}, "calculated_alignment": "staggered (type II)", "layers": [{"material": "CaZr₀.₂₅Ti₀.₇₅O₃", "is_an_ordered_model_of_an_alloy": true, "strains_along_the_cell_vectors_in_the_plane_percent": [1.79, 1.79], "principal_strains_in_the_plane_percent": [1.79, 1.79], "strain_along_the_growth_percent": -0.98, "mean_bonds_A": {"Zr–O": 2.083, "Ti–O": 1.983}, "mean_B_O_B_angles_degrees": {"in the plane": 153.5, "across the plane": 150.7}, "electronic_permittivity_r2scan": 5.26, "share_of_exact_exchange": 0.19, "orbitals_of_the_edges_r2scan": {"valence": {"O 2p": 0.993}, "conduction": {"O 2p": 0.017, "Zr 4d": 0.009, "Ti 3d": 0.973}}, "gap_eV": {"r²SCAN": 2.722, "HSE06": 3.851, "dielectric-dependent hybrid": 4.024, "that hybrid with spin–orbit coupling": 4.018}, "structure_before_relaxing_A": {"symbols": ["O", "O", "O", "O", "O", "O", "O", "O", "O", "O", "O", "O", "Zr", "Ti", "Ti", "Ti", "Ca", "Ca", "Ca", "Ca"], "cell": [[5.567, 0.0, 0.0], [0.0, 5.567, 0.0], [0.0, 0.0, 7.652022]], "positions": [[1.252575, 1.530925, -0.191309], [4.036075, 1.252575, 0.191309], [1.530925, 4.314425, -0.191309], [4.314425, 4.036075, 0.191309], [0.278338, 0.0, 1.913005], [2.505162, 2.7835, 1.913005], [1.252575, 1.530925, 4.01732], [4.036075, 1.252575, 3.634702], [1.530925, 4.314425, 4.01732], [4.314425, 4.036075, 3.634702], [-0.278338, 0.0, 5.739016], [3.061838, 2.7835, 5.739016], [0.0, 0.0, 0.0], [2.7835, 2.7835, 0.0], [0.0, 0.0, 3.826011], [2.7835, 2.7835, 3.826011], [2.7835, 0.0, 1.913005], [0.0, 2.7835, 1.913005], [2.7835, 0.0, 5.739016], [0.0, 2.7835, 5.739016]]}, "structure_after_relaxing_A": {"symbols": ["O", "O", "O", "O", "O", "O", "O", "O", "O", "O", "O", "O", "Zr", "Ti", "Ti", "Ti", "Ca", "Ca", "Ca", "Ca"], "cell": [[5.567, 0.0, 0.0], [0.0, 5.567, 0.0], [-0.010362, 0.041102, 7.65823]], "positions": [[1.172331, 1.732197, 7.297095], [3.8638, 1.17258, 0.34452], [1.692838, 4.435522, 7.31371], [4.384306, 3.875905, 0.361135], [0.494808, 0.159577, 1.990688], [2.316945, 2.916207, 1.931548], [1.207907, 1.59853, 4.168935], [3.992847, 1.232909, 3.504817], [1.563791, 4.375193, 4.153413], [4.348731, 4.009573, 3.489295], [5.06183, -0.118475, 5.667542], [3.239693, 2.691895, 5.726682], [0.0, -0.0, 0.0], [2.7835, 2.7835, 0.0], [-0.005181, 0.020551, 3.829115], [2.778319, 2.804051, 3.829115], [2.823408, -0.235764, 1.968187], [-0.046927, 2.581722, 1.985015], [2.73323, 0.276866, 5.690043], [0.036565, 3.026381, 5.673215]]}}, {"material": "La₀.₅Bi₀.₅GaO₃", "is_an_ordered_model_of_an_alloy": true, "strains_along_the_cell_vectors_in_the_plane_percent": [1.27, 1.27], "principal_strains_in_the_plane_percent": [1.27, 1.27], "strain_along_the_growth_percent": -1.04, "mean_bonds_A": {"Ga–O": 2.0}, "mean_B_O_B_angles_degrees": {"in the plane": 155.9, "across the plane": 153.7}, "electronic_permittivity_r2scan": 5.35, "share_of_exact_exchange": 0.187, "orbitals_of_the_edges_r2scan": {"valence": {"O 2p": 0.845, "La 4f": 0.006, "Bi 6s": 0.13}, "conduction": {"O 2s": 0.062, "O 2p": 0.123, "Ga 4p": 0.025, "La 5d": 0.104, "La 4f": 0.09, "Bi 6p": 0.592}}, "gap_eV": {"r²SCAN": 3.902, "HSE06": 4.661, "dielectric-dependent hybrid": 4.896, "that hybrid with spin–orbit coupling": 4.134}, "structure_before_relaxing_A": {"symbols": ["O", "O", "O", "O", "O", "O", "O", "O", "O", "O", "O", "O", "Ga", "Ga", "Ga", "Ga", "La", "Bi", "La", "Bi"], "cell": [[5.567, 0.0, 0.0], [0.0, 5.567, 0.0], [0.0, 0.0, 7.715201]], "positions": [[1.252575, 1.530925, -0.192878], [4.036075, 1.252575, 0.192878], [1.530925, 4.314425, -0.192878], [4.314425, 4.036075, 0.192878], [0.278352, 0.0, 1.9288], [2.505148, 2.7835, 1.9288], [1.252575, 1.530925, 4.050479], [4.036075, 1.252575, 3.664722], [1.530925, 4.314425, 4.050479], [4.314425, 4.036075, 3.664722], [-0.278352, 0.0, 5.786401], [3.061852, 2.7835, 5.786401], [0.0, 0.0, 0.0], [2.7835, 2.7835, 0.0], [0.0, 0.0, 3.857601], [2.7835, 2.7835, 3.857601], [2.7835, 0.0, 1.9288], [0.0, 2.7835, 1.9288], [2.7835, 0.0, 5.786401], [0.0, 2.7835, 5.786401]]}, "structure_after_relaxing_A": {"symbols": ["O", "O", "O", "O", "O", "O", "O", "O", "O", "O", "O", "O", "Ga", "Ga", "Ga", "Ga", "La", "Bi", "La", "Bi"], "cell": [[5.567, 0.0, 0.0], [0.0, 5.567, 0.0], [0.0, 0.0, 7.693174]], "positions": [[1.187948, 1.596309, 7.370271], [3.969551, 1.186991, 0.287072], [1.597449, 4.380009, 7.406102], [4.379052, 3.970691, 0.322903], [0.399772, 0.161259, 1.923294], [2.319422, 2.843268, 1.923294], [1.187948, 1.596309, 4.169491], [3.969551, 1.186991, 3.559515], [1.597449, 4.380009, 4.133659], [4.379052, 3.970691, 3.523684], [5.167228, -0.161259, 5.769881], [3.247578, 2.723732, 5.769881], [0.0, -0.0, 0.0], [2.7835, 2.7835, 0.0], [0.0, -0.0, 3.846587], [2.7835, 2.7835, 3.846587], [2.823091, -0.191659, 1.923294], [-0.021991, 2.526779, 1.923294], [2.743909, 0.191659, 5.769881], [0.021991, 3.040221, 5.769881]]}}], "superlattice": {"thicknesses_A": {"CaZr₀.₂₅Ti₀.₇₅O₃": 21.1, "La₀.₅Bi₀.₅GaO₃": 25.0}, "atoms_held": [1, 3, 6, 8, 11, 14, 17, 20, 23, 26, 29, 31, 34, 36, 39, 42, 45, 48, 51, 53, 56, 59, 63, 66, 70, 73, 76, 79, 82, 85, 89, 92, 95, 98, 102, 105, 108, 111, 115, 118], "structure_before_relaxing_A": {"symbols": ["O", "O", "O", "O", "O", "O", "O", "O", "O", "O", "O", "O", "O", "O", "O", "O", "O", "O", "O", "O", "O", "O", "O", "O", "O", "O", "O", "O", "O", "O", "O", "O", "O", "Zr", "Zr", "Zr", "Ti", "Ti", "Ti", "Ti", "Ti", "Ti", "Ti", "Ti", "Ca", "Ca", "Ca", "Ca", "Ca", "Ca", "Ca", "Ca", "Ca", "Ca", "Ca", "O", "O", "O", "O", "O", "O", "O", "O", "O", "O", "O", "O", "O", "O", "O", "O", "O", "O", "O", "O", "O", "O", "O", "O", "O", "O", "O", "O", "O", "O", "O", "O", "O", "O", "O", "O", "O", "O", "O", "Ga", "Ga", "Ga", "Ga", "Ga", "Ga", "Ga", "Ga", "Ga", "Ga", "Ga", "Ga", "Ga", "La", "La", "La", "Bi", "Bi", "Bi", "La", "La", "La", "La", "Bi", "Bi", "Bi"], "cell": [[5.567, 0.0, 0.0], [0.0, 5.567, 0.0], [-0.028496, 0.11303, 46.062948]], "positions": [[1.154198, 1.804125, 45.701813], [1.172331, 1.732197, 7.297095], [1.161969, 1.773299, 14.955325], [3.853438, 1.213682, 8.00275], [3.843076, 1.254784, 15.66098], [1.674705, 4.50745, 45.718428], [1.692838, 4.435522, 7.31371], [1.682476, 4.476624, 14.97194], [4.373944, 3.917007, 8.019365], [4.363582, 3.958109, 15.677595], [0.494808, 0.159577, 1.990688], [0.484446, 0.200679, 9.648918], [0.474084, 0.241781, 17.307148], [2.316945, 2.916207, 1.931548], [2.306583, 2.957309, 9.589778], [2.296221, 2.998411, 17.248008], [1.207907, 1.59853, 4.168935], [1.197545, 1.639632, 11.827165], [1.187183, 1.680734, 19.485395], [3.992847, 1.232909, 3.504817], [3.982485, 1.274011, 11.163047], [3.972123, 1.315113, 18.821277], [1.563791, 4.375193, 4.153413], [1.553429, 4.416295, 11.811643], [1.543067, 4.457397, 19.469873], [4.348731, 4.009573, 3.489295], [4.338369, 4.050675, 11.147525], [4.328007, 4.091777, 18.805755], [5.06183, 5.448525, 5.667542], [5.051468, 5.489627, 13.325772], [3.239693, 2.691895, 5.726682], [3.229331, 2.732997, 13.384912], [3.218969, 2.774099, 21.043142], [0.0, -0.0, -0.0], [5.556638, 0.041102, 7.65823], [5.546276, 0.082204, 15.31646], [2.773138, 2.824602, 7.65823], [2.762776, 2.865704, 15.31646], [5.561819, 0.020551, 3.829115], [5.551457, 0.061653, 11.487345], [5.541095, 0.102755, 19.145575], [2.778319, 2.804051, 3.829115], [2.767957, 2.845153, 11.487345], [2.757595, 2.886255, 19.145575], [2.823408, 5.331236, 1.968187], [2.813046, 5.372338, 9.626417], [2.802684, 5.41344, 17.284647], [5.520073, 2.581722, 1.985015], [5.509711, 2.622824, 9.643245], [5.499349, 2.663926, 17.301475], [2.73323, 0.276866, 5.690043], [2.722868, 0.317968, 13.348273], [0.036565, 3.026381, 5.673215], [0.026203, 3.067483, 13.331445], [0.015841, 3.108585, 20.989675], [1.159453, 1.70934, 22.660523], [1.159453, 1.70934, 30.353697], [1.159453, 1.709339, 38.046871], [3.941056, 1.300022, 23.270498], [3.941056, 1.300022, 30.963672], [3.941055, 1.300022, 38.656846], [3.969551, 1.186991, 0.287072], [1.568954, 4.49304, 22.696354], [1.568954, 4.49304, 30.389528], [1.568954, 4.49304, 38.082702], [4.350556, 4.083722, 23.306329], [4.350556, 4.083722, 30.999503], [4.350556, 4.083722, 38.692677], [4.379052, 3.970691, 0.322903], [0.371277, 0.27429, 24.90672], [0.371277, 0.27429, 32.599894], [0.371277, 0.27429, 40.293068], [2.290927, 2.956298, 24.90672], [2.290927, 2.956298, 32.599894], [2.290927, 2.956298, 40.293068], [1.159453, 1.70934, 27.152917], [1.159453, 1.70934, 34.846091], [1.159453, 1.70934, 42.539265], [3.941056, 1.300022, 26.542941], [3.941056, 1.300022, 34.236115], [3.941056, 1.300022, 41.929289], [1.568954, 4.49304, 27.117085], [1.568954, 4.49304, 34.810259], [1.568954, 4.49304, 42.503433], [4.350556, 4.083722, 26.50711], [4.350556, 4.083722, 34.200284], [4.350556, 4.083722, 41.893458], [5.138732, 5.518772, 21.060133], [5.138732, 5.518772, 28.753307], [5.138732, 5.518772, 36.446481], [5.138732, 5.518772, 44.139655], [3.219082, 2.836762, 28.753307], [3.219082, 2.836762, 36.446481], [3.219083, 2.836762, 44.139655], [5.538504, 0.113031, 22.983426], [5.538504, 0.113031, 30.6766], [5.538505, 0.113031, 38.369774], [2.755004, 2.89653, 22.983426], [2.755004, 2.896531, 30.6766], [2.755004, 2.896531, 38.369774], [2.7835, 2.7835, -0.0], [5.538505, 0.113031, 26.830013], [5.538504, 0.113031, 34.523187], [5.538505, 0.113031, 42.216361], [2.755004, 2.89653, 26.830013], [2.755004, 2.89653, 34.523187], [2.755004, 2.896531, 42.216361], [2.794596, 5.488372, 24.90672], [2.794595, 5.488372, 32.599894], [2.794595, 5.488372, 40.293068], [5.516514, 2.639809, 24.90672], [5.516514, 2.639809, 32.599894], [5.516514, 2.639809, 40.293068], [2.715414, 0.30469, 21.060133], [2.715414, 0.30469, 28.753307], [2.715414, 0.30469, 36.446481], [2.715414, 0.30469, 44.139655], [-0.006504, 3.153251, 28.753307], [-0.006504, 3.153251, 36.446481], [-0.006504, 3.153251, 44.139655]]}, "structure_after_relaxing_A": {"symbols": ["O", "O", "O", "O", "O", "O", "O", "O", "O", "O", "O", "O", "O", "O", "O", "O", "O", "O", "O", "O", "O", "O", "O", "O", "O", "O", "O", "O", "O", "O", "O", "O", "O", "Zr", "Zr", "Zr", "Ti", "Ti", "Ti", "Ti", "Ti", "Ti", "Ti", "Ti", "Ca", "Ca", "Ca", "Ca", "Ca", "Ca", "Ca", "Ca", "Ca", "Ca", "Ca", "O", "O", "O", "O", "O", "O", "O", "O", "O", "O", "O", "O", "O", "O", "O", "O", "O", "O", "O", "O", "O", "O", "O", "O", "O", "O", "O", "O", "O", "O", "O", "O", "O", "O", "O", "O", "O", "O", "O", "Ga", "Ga", "Ga", "Ga", "Ga", "Ga", "Ga", "Ga", "Ga", "Ga", "Ga", "Ga", "Ga", "La", "La", "La", "Bi", "Bi", "Bi", "La", "La", "La", "La", "Bi", "Bi", "Bi"], "cell": [[5.567, 0.0, 0.0], [0.0, 5.567, 0.0], [-0.028496, 0.11303, 46.062948]], "positions": [[1.160543, 1.774199, 45.658583], [1.172331, 1.732197, 7.297095], [1.16618, 1.770914, 14.947647], [3.853438, 1.213682, 8.00275], [3.845145, 1.254466, 15.66344], [1.65832, 4.492854, 45.777337], [1.692838, 4.435522, 7.31371], [1.689671, 4.483918, 14.988487], [4.373944, 3.917007, 8.019365], [4.370238, 3.955031, 15.678956], [0.527419, 0.212049, 2.01748], [0.484446, 0.200679, 9.648918], [0.471957, 0.282047, 17.318609], [2.298311, 2.910715, 1.993474], [2.306583, 2.957309, 9.589778], [2.30029, 2.983363, 17.239203], [1.204006, 1.6529, 4.216909], [1.197545, 1.639632, 11.827165], [1.192573, 1.742155, 19.510121], [3.999402, 1.184922, 3.516174], [3.982485, 1.274011, 11.163047], [3.952258, 1.261064, 18.855048], [1.621061, 4.396677, 4.186781], [1.553429, 4.416295, 11.811643], [1.592632, 4.484936, 19.405617], [4.414391, 4.01391, 3.491507], [4.338369, 4.050675, 11.147525], [4.361308, 4.11408, 18.801372], [5.061709, 5.44682, 5.680079], [5.051468, 5.489627, 13.325772], [3.252893, 2.681475, 5.749326], [3.229331, 2.732997, 13.384912], [3.194722, 2.849427, 21.011335], [-0.026119, -0.036761, 0.08146], [5.556638, 0.041102, 7.65823], [5.542547, 0.076993, 15.323032], [2.773138, 2.824602, 7.65823], [2.756828, 2.85763, 15.307375], [5.41275, -0.006029, 3.820189], [5.551457, 0.061653, 11.487345], [5.412306, 0.046994, 19.129918], [2.612893, 2.82897, 3.869862], [2.767957, 2.845153, 11.487345], [2.616945, 2.890143, 19.160244], [2.784751, 5.309782, 2.002077], [2.813046, 5.372338, 9.626417], [2.765684, 5.401555, 17.254852], [5.47908, 2.557511, 2.010872], [5.509711, 2.622824, 9.643245], [5.461663, 2.638228, 17.304818], [2.708573, 0.306308, 5.721411], [2.722868, 0.317968, 13.348273], [-0.01104, 3.031735, 5.708408], [0.026203, 3.067483, 13.331445], [-0.024064, 3.080515, 21.199649], [1.180824, 1.684441, 22.668378], [1.159453, 1.70934, 30.353697], [1.168265, 1.700107, 38.041698], [3.951207, 1.298337, 23.218255], [3.941056, 1.300022, 30.963672], [3.957534, 1.308304, 38.650409], [3.855269, 1.131519, 0.340652], [1.563494, 4.478302, 22.705515], [1.568954, 4.49304, 30.389528], [1.56546, 4.484942, 38.071591], [4.330558, 4.095228, 23.280942], [4.350556, 4.083722, 30.999503], [4.348727, 4.086379, 38.678946], [4.392434, 3.872189, 0.371487], [0.358852, 0.27512, 24.901909], [0.371277, 0.27429, 32.599894], [0.384911, 0.261577, 40.272538], [2.301338, 2.944661, 24.900508], [2.290927, 2.956298, 32.599894], [2.293957, 2.954389, 40.277211], [1.148454, 1.717841, 27.134845], [1.159453, 1.70934, 34.846091], [1.165411, 1.705576, 42.525382], [3.928192, 1.282913, 26.547394], [3.941056, 1.300022, 34.236115], [3.956122, 1.310013, 41.870439], [1.580756, 4.499657, 27.102048], [1.568954, 4.49304, 34.810259], [1.584004, 4.489911, 42.485262], [4.366928, 4.067885, 26.511693], [4.350556, 4.083722, 34.200284], [4.357435, 4.082217, 41.841069], [5.175736, 5.540869, 21.026324], [5.142067, 5.517001, 28.750929], [5.138732, 5.518772, 36.446481], [5.137614, 5.601156, 44.069498], [3.218118, 2.83578, 28.750317], [3.219082, 2.836762, 36.446481], [3.271794, 2.796655, 44.1142], [5.545096, 0.089184, 22.971125], [5.538504, 0.113031, 30.6766], [5.543423, 0.108979, 38.35681], [2.754612, 2.895828, 22.962042], [2.755004, 2.896531, 30.6766], [2.751948, 2.895196, 38.361469], [2.786627, 2.77377, 0.090633], [5.53506, 0.111004, 26.82471], [5.538504, 0.113031, 34.523187], [5.535756, 0.084906, 42.170446], [2.76472, 2.89472, 26.822992], [2.755004, 2.89653, 34.523187], [2.781222, 2.903058, 42.196607], [2.802716, 5.486309, 24.894137], [2.794595, 5.488372, 32.599894], [2.792449, 5.488429, 40.271826], [5.555297, 2.625415, 24.882651], [5.516514, 2.639809, 32.599894], [5.501216, 2.638671, 40.245573], [2.701384, 0.287739, 21.119434], [2.711049, 0.305722, 28.748542], [2.715414, 0.30469, 36.446481], [2.720985, 0.319386, 44.120554], [-0.014132, 3.156516, 28.73488], [-0.006504, 3.153251, 36.446481], [0.030063, 3.040152, 44.054107]]}}, "run_times": ["r²SCAN relaxation of a strained layer in the DFT code, 4 runs (20 atoms): 68 to 91 s each on 16 vCPUs (Intel Xeon).", "r²SCAN bands and permittivity of a strained layer in the DFT code, 2 runs (20 atoms): 67 to 70 s each on 16 vCPUs (AMD EPYC).", "r²SCAN, HSE06, dielectric-dependent hybrid and spin–orbit levels of a strained layer in the DFT code, 2 runs (20 atoms): 143 to 385 s each on 16 vCPUs (AMD EPYC, Intel Xeon).", "r²SCAN relaxation of the superlattice (120 atoms): 357 s on 16 vCPUs (Intel Xeon)."]}